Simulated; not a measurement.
{"formula": "PbZr0.5Hf0.5O3", "space_group": "Pbam", "property": "random alloy", "of": {"alloy": "PbZr1-xHfxO3", "x": 0.5}, "method": {"name": "r²SCAN on a special quasirandom cell of 120 atoms, at 0 K and without the entropy of mixing; the gap is HSE06's without spin–orbit coupling, self-consistent on one k-point, plus what a dense mesh adds in the end members, and with degenerate band edges averaged", "program": "The DFT code, and icet 4.0 for the arrangement", "known_error": "In our tests on 56 compounds of Tl, Pb or Bi, HSE06 without spin–orbit coupling missed the measured gap by 0.5 eV on average, and was usually too wide; in 15 alloys, mostly of tetrahedral semiconductors, its bowing was 0.2 eV off on average."}, "notes": ["The gap with spin–orbit coupling is HSE06's, less the 0.31 eV that the coupling takes from the end members' gaps in r²SCAN, in proportion.", "The distances are means over each shared site's 6 nearest atoms.", "The formation energy is relative to fcc Pb, hcp Hf, ω-Zr (lower in r²SCAN than its usual form) and O₂ molecules.", "Coordinates of k are in the reciprocal axes of the conventional cell."], "caution": "Some of these results are doubtful; see the notes after them.", "structure": {"cell": {"a": 5.893, "b": 11.779, "c": 8.205}, "sites": [["Pb", "4g", 0.2044, 0.1301, 0], ["Pb", "4h", 0.1964, 0.1245, 0.5], [{"Zr": 0.5, "Hf": 0.5}, "8i", 0.2405, 0.3762, 0.2504], ["O", "4e", 0, 0, 0.2946], ["O", "4f", 0, 0.5, 0.2685], ["O", "4g", 0.2013, 0.9025, 0], ["O", "4h", 0.2255, 0.8455, 0.5], ["O", "8i", 0.0306, 0.2388, 0.2213]], "relaxed_in": "r²SCAN", "starting_structure": "one between the relaxed PbZrO3 and PbHfO3, both begun in the structure of PbZrO3, which is a measured one from the Crystallography Open Database"}, "values": {"band_gap_eV": 3.84, "band_gap_with_spin_orbit_eV": 3.53, "gap_type": null, "valence_top_at": "Γ", "conduction_bottom_at": "Γ", "gaps_to_the_conduction_edge_at_other_points_eV": {"zone-boundary point k = (0.5, 0, 0)": 4.08}, "bowing_at_this_x_eV": 0.0, "end_members_gaps_in_this_structure_eV": {"PbZrO3": 3.86, "PbHfO3": 3.82}, "mixing_energy_meV_per_atom": 0.3, "interaction_parameter_eV_per_shared_site": 0.006, "formation_energy_eV_per_atom": -2.736, "density_g_per_cm3": 9.1, "volume_Å3_per_atom": 14.24, "volume_above_vegards_law_percent": 0.0, "mean_nearest_neighbour_distances_Å": {"Zr–O": 2.11, "Hf–O": 2.1}}, "ground_state": {"method": "r²SCAN", "program": "dft", "energy_above_hull_meV_per_atom": 27}, "notes_on_the_results": {"notes": ["The direct and indirect gaps are too close to tell which is the smaller.", "Among measured and predicted phases the hull is of PbO (P4/nmm), HfO2 (P2_1/c) and ZrO2 (P2_1/c), and lies 27 meV per atom below the end members in this structure, from which the mixing energy is taken.", "The structure is the supercell's average, in PbZrO3's symmetry, and the atoms lie up to 0.03 Å from its sites. A learned potential took the relaxation's first steps, and DFT finished it."]}, "run_times": {"this_property": ["The learned potential PET-MAD, first guess at the structure, which DFT may not use, 2 runs (40 atoms): 10 to 19 s each on 4 vCPUs.", "r²SCAN single point, 3 runs (40 atoms): from 24 s (16 k-points, spin-polarised) to 78 s (80 k-points) on 4 vCPUs, summing to 2.4 min.", "r²SCAN relaxation (40 atoms, 16 k-points, 6 steps): 32 s on 4 vCPUs (AMD EPYC 9R45).", "r²SCAN single point with band energies, 3 runs (40 atoms, 16 k-points): from 6 s (bands at 6 k-points) to 29 s (bands at 42 k-points) on 16 vCPUs, summing to 44 s.", "r²SCAN+SOC single point with band energies (40 atoms, 12 k-points, bands at 11 k-points): 23 s on 16 vCPUs (AMD EPYC).", "r²SCAN single point, 3 runs (40 atoms): from 30 s (24 k-points) to 74 s (16 k-points, spin-polarised) on 4 vCPUs (Intel Xeon), summing to 2.4 min.", "r²SCAN single point (40 atoms, 80 k-points): 24 s on 16 vCPUs (Intel Xeon).", "r²SCAN relaxation, 2 runs: 18 s (40 atoms, 16 k-points, 5 steps) and 2.7 min (120 atoms, 2×2×2 k-mesh, 6 steps) on 16 vCPUs (Intel Xeon).", "r²SCAN single point with band energies, 4 runs: from 12 s (40 atoms, 16 k-points, bands at 6 k-points) to 42 s (120 atoms, 1 k-point, bands at 2 k-points) on 16 vCPUs, summing to 88 s.", "r²SCAN single point with band energies, 2 runs (40 atoms, 3 k-points, bands at 2 k-points): 13 to 17 s each on 4 vCPUs (Intel Xeon).", "The learned potential PET-MAD, relaxations of the shaken end members, with the choice of their supercell (120 atoms): 36 s on 4 vCPUs (Intel Xeon).", "HSE06 single point with band energies, 2 runs (40 atoms, 18 k-points, bands at 2 k-points): 39 to 49 s each on 32 vCPUs (Intel Xeon).", "HSE06 single point with band energies, 2 runs (40 atoms, 3 k-points, bands at 2 k-points): 82 to 92 s each on 16 vCPUs (Intel Xeon).", "icet and the learned potential PET-MAD, search for a special quasirandom structure, and its relaxation to start DFT from (120 atoms): 31 s on 4 vCPUs (Intel Xeon).", "r²SCAN+SOC single point with band energies, 2 runs (40 atoms, 3 k-points, bands at 2 k-points): 15 to 29 s each on 16 vCPUs (Intel Xeon).", "HSE06 single point with unfolded bands (120 atoms, 1 k-point, bands at 2 k-points): 65 min on 16 vCPUs (Intel Xeon).", "Together these used 21 vCPU-hours.", "Of these, the runs added for a random alloy's supercell (methods run: a learned potential, r²SCAN, HSE06, r²SCAN+SOC) used 21 vCPU-hours.", "A calculation may also rest on runs that weren't added for it.", "Its runs, timed or not, include those on its pure end members."]}}